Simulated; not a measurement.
{"formula": "Mg2CoNpO6", "space_group": "R3", "property": "relaxed structure and formation energy", "method": {"name": "r²SCAN+U (U = 2.3 eV on Co)", "program": "dft", "known_error": "On oxides and halides with a U in our tests, it missed measured formation enthalpies by 0.03 eV per atom and volumes by 1% on average."}, "notes": ["A learned potential took the relaxation's first steps, and DFT finished it. No distortion of lower symmetry was looked for, except any that an order of spins or orbitals brings, so the crystal may be unstable against one.", "The values with spin–orbit coupling rest on a further run, with no atom moved and the spins started along c. All the others leave it out. With Pa to Cm we haven't tested the coupling's effect on the formation energy against measurement, and it can differ much between functionals and between programs.", "The hull is built from a list of measured and predicted phases of these elements, in the same method. Most of those were relaxed by a learned potential and then loosely by DFT, which in a few left the potential's cell as it was.", "The energies of the metals with a U, and of O₂, F₂ and Cl₂, each have a shift that is fitted to measured formation enthalpies.", "A label such as Mg1 counts that element's sites, in the structure's order.", "The formation energy is relative to hcp Mg, Co's fitted energy, α-Np and O₂'s fitted energy.", "Our list of phases has no other structure of this formula, so none was compared.", "A partly filled 5f shell has several states in r²SCAN, and a calculation can end in one that is up to 0.1 eV per atom above the lowest, with another gap and another ranking of the magnetic orders.", "The moments on neptunium are the spins alone, without the orbital moment, which opposes the spin and is usually as large or larger. The real moments on neptunium, and their order, may be quite different, or they may vanish.", "Neptunium has no stable isotope, so this crystal is radioactive.", "With spin–orbit coupling a gap in r²SCAN+U is usually too narrow, so it needn't be nearer the real one than the gap without.", "r²SCAN+U can choose the wrong magnetic order, or give one to a crystal that really has none."], "caution": "Some of these results are doubtful; see the notes after them.", "structure": {"cell": {"a": 5.276, "c": 14.198}, "sites": [["Mg", "3a", 0, 0, 0], ["Mg", "3a", 0, 0, 0.4938], ["Co", "3a", 0, 0, 0.2063], ["Np", "3a", 0, 0, 0.7001], ["O", "9b", 0.0312, 0.358, 0.7703], ["O", "9b", 0.0337, 0.6682, 0.2723]], "relaxed_in": "r²SCAN+U (U = 2.3 eV on Co)", "before_relaxation": {"source": "a calculated one from the Alexandria database", "space_group": "R3", "cell": {"a": 5.322, "c": 14.345}, "sites": [["Mg", "3a", 0, 0, 0], ["Mg", "3a", 0, 0, 0.4935], ["Co", "3a", 0, 0, 0.2062], ["Np", "3a", 0, 0, 0.6998], ["O", "9b", 0.0316, 0.3563, 0.7703], ["O", "9b", 0.0346, 0.6701, 0.2729]]}}, "values": {"formation_energy_eV_per_atom": -2.711, "energy_above_hull_meV_per_atom": 39, "band_gap_eV": 1.98, "gap_is_direct": false, "least_direct_gap_eV": 2.05, "density_g_per_cm3": 6.41, "volume_Å3_per_atom": 11.41, "magnetic_order": "ferromagnetic", "kind_of_order_is_decided_in_this_method": true, "net_moment_μB_per_formula_unit": 4.0, "formation_energy_with_spin_orbit_eV_per_atom": -2.741, "band_gap_with_spin_orbit_eV": 1.83, "dimensions_of_bonding": 3, "is_polar": true, "nearest_neighbours_Å": {"Mg–O": 2.03, "Co–O": 2.07, "Np–O": 2.07}, "neighbours": {"Mg1": "6 O (3 at 2.05 and 3 at 2.18 Å) [MgO₆ octahedron, angles 80 to 103°]", "Mg2": "6 O (3 at 2.03 and 3 at 2.24 Å) [MgO₆ octahedron, uneven bonds, angles 75 to 105°]", "Co": "6 O (3 at 2.07 and 3 at 2.17 Å) [CoO₆ octahedron, angles 80 to 101°]", "Np": "6 O (3 at 2.07 and 3 at 2.08 Å) [NpO₆ octahedron, angles 83 to 99°]", "O1": "2 Mg at 2.03 and 2.18 Å, 1 Np at 2.07 Å and 1 Co at 2.17 Å", "O2": "2 Mg at 2.05 and 2.24 Å, 1 Co at 2.07 Å and 1 Np at 2.08 Å"}, "shortest_distances_of_other_pairs_Å": {"Mg–Np": 2.93, "Mg–Co": 2.93, "Mg–Mg": 3.8, "Co–Np": 3.8}, "lowest_mixture_of_other_formulas": [{"formula": "MgNpO4", "space_group": "Cmmm", "share_of_atoms": 0.4, "formation_energy_eV_per_atom": -3.133, "structure_is_by_analogy": true}, {"formula": "MgO", "space_group": "Fm-3m", "share_of_atoms": 0.267, "formation_energy_eV_per_atom": -3.047, "structure_is_from": "the Materials Project"}, {"formula": "Co3O4", "space_group": "Fd-3m", "share_of_atoms": 0.233, "formation_energy_eV_per_atom": -1.309, "structure_is_from": "the Materials Project"}, {"formula": "NpO2", "space_group": "Fm-3m", "share_of_atoms": 0.1, "formation_energy_eV_per_atom": -3.787, "structure_is_from": "the Materials Project"}], "energy_above_that_mixture_meV_per_atom": 39}, "notes_on_the_results": {"notes": ["Through its 6 O, Mg1 shares a face with 1 Co, edges with 3 Np, and corners with 6 Mg (Mg–O–Mg 129 to 131°) and 3 Co. Through its 6 O, Mg2 shares a face with 1 Np, edges with 3 Co, and corners with 6 Mg (Mg–O–Mg 129 to 131°) and 3 Np. Through its 6 O, Co shares a face with 1 Mg, edges with 3 Mg, and corners with 3 Mg and 6 Np. Through its 6 O, Np shares a face with 1 Mg, edges with 3 Mg, and corners with 3 Mg and 6 Co.", "Occupations of the d shells' natural orbitals, out of 1 for each spin, with U = 2.3 eV on Co: Co, majority 1.00 × 3, 0.98 × 2 and minority 0.99 × 2, 0.12 × 2, 0.04.", "The electrons with a U may settle in several states, and this is the lowest that a search found in this cell.", "The band gap is indirect, from the zone-boundary point k = (0, 0.5, 1) to the zone-boundary point k = (0, 0, 1.5). Both edges of the gap belong to the majority spin. The least direct gap within one spin lies at the zone-boundary point k = (0, 0, 1.5). r²SCAN puts the filled 5f levels of neptunium too high and the empty ones too low, so the real gap may be much wider than r²SCAN's, as it was by 1.5 to 2 eV in our tests of three dioxides. Here k is in the reciprocal axes of the conventional cell."]}, "run_times": {"relaxation_and_ground_state": ["The learned potential PET-OMat, first guess at the structure, which DFT may not use (10 atoms): 11 s on 4 vCPUs (AMD EPYC).", "r²SCAN+U single point, 13 runs: from 16 s (10 atoms, 98 k-points, light settings) to 83 s (10 atoms, 7×7×7 k-mesh, spin-polarised) on 4 vCPUs (Intel Xeon), summing to 6.4 min.", "r²SCAN+U single point, 17 runs (spin-polarised): from 8 s (20 atoms, 64 k-points, light settings) to 11 min (40 atoms, 128 k-points) on 16 vCPUs, summing to 21 min.", "r²SCAN+U search for the lowest filling of the orbitals, 2 runs (10 atoms, 25 k-points, spin-polarised, light settings): 15 to 36 s each on 4 vCPUs (Intel Xeon).", "r²SCAN+U relaxation (10 atoms, 98 k-points, spin-polarised, 7 steps): 73 s on 16 vCPUs (Intel Xeon).", "r²SCAN+U single point with band energies, 2 runs (10 atoms, 8×8×8 k-mesh, spin-polarised): 14 s (bands at 19 k-points) and 17 s (bands at 91 k-points) on 16 vCPUs (AMD EPYC).", "r²SCAN+U single point with band energies (10 atoms, 4×4×4 k-mesh, bands at 16 k-points, spin-polarised): 38 s on 4 vCPUs (Intel Xeon).", "r²SCAN+U+SOC single point with band energies, 2 runs (10 atoms, 4×4×4 k-mesh): 47 s (bands at 16 k-points) and 2.7 min (with a search for the band edges over many further k-points) on 16 vCPUs (Intel Xeon).", "Together these used 7.5 vCPU-hours."]}}